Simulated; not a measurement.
{"series": "A molecule breaks one of a surface atom's bonds (the etchant: HCl; the proton's relay: none; the surface: Si(100)-(2×1), with one Cl on each dimer atom; the site: 1; the atom's end groups at first: Cl; the atom's replaced neighbours: 1 Ge; the kind of bond: one to the solid; the earlier steps' gas: Cl₂)", "what_changes": "the number of earlier steps on that atom, and where an atom has unlike bonds the one that breaks", "about": "These values are gathered from the members' own records, and the series may have further members that aren't given here. A pair of members is compared in the methods that have both. The methods disagree on it if two put it in opposite orders, each by more than any stated margin, and it's otherwise too close to tell if one is within that margin. Signs are counted likewise. A percentage is null where the mean size is within the margin. Agreement between methods doesn't show that they're right.", "quantities": [{"quantity": "the barrier from the lowest earlier minimum on the surface to the saddle, in eV", "methods_and_checks": [{"for": ["0, (*Ge)(*Si)(*SiCl)SiCl, bond to *SiCl (a dimer bond)"], "about": "Plane-wave PAW DFT on slabs in the DFT code, with no zero-point terms. A learned potential proposed the structures, r²SCAN+rVV10 converged them, and any other method is a single point on those. Where 17 saddles from the same search were set against experiments, mostly for small molecules on silicon and metals, r²SCAN+rVV10's energy from the gas was off by 0.38 eV on average (70% of their mean size), and too low in 16. Against seven measured activation energies of eliminations from silanes, halodisilanes and germanes in the gas, r²SCAN+rVV10 with zero-point terms was off by 0.18 eV on average (8%), and missed our mark on the changes between like reactions (0.28 eV off, or about 100% of their mean size). On those molecules ωB97M-V (7%) and CCSD(T) (5%) met our marks. The highest step of one atom's removal didn't predict the measured activation energies of eight whole etches of Si and SiO₂, and missed our mark. Three of those, all by halogens or their atoms, had a stage for which no path to a stable product was found, and the other five were off by 0.8 eV on average (about 80%). RPBE has no dispersion term, so can put a state that dispersion binds, as it does a large adsorbed molecule, far too high. The methods' agreement is therefore also counted without it."}, {"for": ["1, (*Ge)(*Si)SiCl₂, bond to *Ge (a back bond)", "2, (*Si)SiCl₃, bond to *Si (a back bond)"], "about": "Plane-wave PAW DFT on slabs in the DFT code, with no zero-point terms. A learned potential proposed the structures, r²SCAN+rVV10 converged them, and any other method is a single point on those. Where 17 saddles from the same search were set against experiments, mostly for small molecules on silicon and metals, r²SCAN+rVV10's energy from the gas was off by 0.38 eV on average (70% of their mean size), and too low in 16. Against seven measured activation energies of eliminations from silanes, halodisilanes and germanes in the gas, r²SCAN+rVV10 with zero-point terms was off by 0.18 eV on average (8%), and missed our mark on the changes between like reactions (0.28 eV off, or about 100% of their mean size). On those molecules ωB97M-V (7%) and CCSD(T) (5%) met our marks. The highest step of one atom's removal didn't predict the measured activation energies of eight whole etches of Si and SiO₂, and missed our mark. Three of those, all by halogens or their atoms, had a stage for which no path to a stable product was found, and the other five were off by 0.8 eV on average (about 80%). RPBE has no dispersion term, so can put a state that dispersion binds, as it does a large adsorbed molecule, far too high. The methods' agreement is therefore also counted without it. A value “on a cluster” is a hybrid's on the slab, corrected to the named method on a cluster that is cut from it, and so isn't independent of that hybrid's."}], "members": [{"member": "0, (*Ge)(*Si)(*SiCl)SiCl, bond to *SiCl (a dimer bond)", "note": "Its own record lists a doubt.", "r²SCAN+rVV10": 1.68, "HSE06-D3(BJ)": 1.84, "rev-vdW-DF2": 1.59, "RPBE": 2.28, "ωB97M-V": 1.9}, {"member": "1, (*Ge)(*Si)SiCl₂, bond to *Ge (a back bond)", "note": "Its own record lists a doubt. Its layer is crowded, and the value includes that strain or its relief.", "r²SCAN+rVV10": 1.44, "CCSD(T) on a cluster": 1.77, "HSE06-D3(BJ)": 1.53, "rev-vdW-DF2": 1.38, "RPBE": 1.96, "ωB97M-V on a cluster": 1.72}, {"member": "2, (*Si)SiCl₃, bond to *Si (a back bond)", "note": "Only a later part of the step has a saddle. Earlier steps left its group in a pit, and the value includes the relief of any strain there. Its layer is crowded, and the value includes that strain or its relief."}], "agreement": {"margin": 0.03, "all methods but RPBE and CCSD(T) on a cluster and ωB97M-V on a cluster": {"on_each_member's_sign": {"agree": 2, "disagree": 0}, "on_each_pair's_order": {"agree": 1, "disagree": 0}}, "all methods": {"on_each_member's_sign": {"agree": 2, "disagree": 0}, "on_each_pair's_order": {"agree": 1, "disagree": 0}}, "HSE06-D3(BJ) against r²SCAN+rVV10": {"on_each_member's_sign": {"agree": 2, "disagree": 0}, "on_each_pair's_order": {"agree": 1, "disagree": 0}, "mean_difference": 0.125, "mean_absolute_difference_as_percent_of_the_mean_size": 8.0, "mean_absolute_difference_in_changes_between_members_as_percent_of_their_mean_size": 29.2}, "rev-vdW-DF2 against r²SCAN+rVV10": {"on_each_member's_sign": {"agree": 2, "disagree": 0}, "on_each_pair's_order": {"agree": 1, "disagree": 0}, "mean_difference": -0.075, "mean_absolute_difference_as_percent_of_the_mean_size": 4.8, "mean_absolute_difference_in_changes_between_members_as_percent_of_their_mean_size": 12.5}, "RPBE against r²SCAN+rVV10": {"on_each_member's_sign": {"agree": 2, "disagree": 0}, "on_each_pair's_order": {"agree": 1, "disagree": 0}, "mean_difference": 0.56, "mean_absolute_difference_as_percent_of_the_mean_size": 35.9, "mean_absolute_difference_in_changes_between_members_as_percent_of_their_mean_size": 33.3}}}, {"quantity": "the largest rise on the whole way from the reactants to the products, any desorption included, in eV", "methods_and_checks": [{"for": ["0, (*Ge)(*Si)(*SiCl)SiCl, bond to *SiCl (a dimer bond)"], "about": "Plane-wave PAW DFT on slabs in the DFT code, with no zero-point terms. A learned potential proposed the structures, r²SCAN+rVV10 converged them, and any other method is a single point on those. Where 17 saddles from the same search were set against experiments, mostly for small molecules on silicon and metals, r²SCAN+rVV10's energy from the gas was off by 0.38 eV on average (70% of their mean size), and too low in 16. Against seven measured activation energies of eliminations from silanes, halodisilanes and germanes in the gas, r²SCAN+rVV10 with zero-point terms was off by 0.18 eV on average (8%), and missed our mark on the changes between like reactions (0.28 eV off, or about 100% of their mean size). On those molecules ωB97M-V (7%) and CCSD(T) (5%) met our marks. The highest step of one atom's removal didn't predict the measured activation energies of eight whole etches of Si and SiO₂, and missed our mark. Three of those, all by halogens or their atoms, had a stage for which no path to a stable product was found, and the other five were off by 0.8 eV on average (about 80%). RPBE has no dispersion term, so can put a state that dispersion binds, as it does a large adsorbed molecule, far too high. The methods' agreement is therefore also counted without it."}, {"for": ["1, (*Ge)(*Si)SiCl₂, bond to *Ge (a back bond)", "2, (*Si)SiCl₃, bond to *Si (a back bond)"], "about": "Plane-wave PAW DFT on slabs in the DFT code, with no zero-point terms. A learned potential proposed the structures, r²SCAN+rVV10 converged them, and any other method is a single point on those. Where 17 saddles from the same search were set against experiments, mostly for small molecules on silicon and metals, r²SCAN+rVV10's energy from the gas was off by 0.38 eV on average (70% of their mean size), and too low in 16. Against seven measured activation energies of eliminations from silanes, halodisilanes and germanes in the gas, r²SCAN+rVV10 with zero-point terms was off by 0.18 eV on average (8%), and missed our mark on the changes between like reactions (0.28 eV off, or about 100% of their mean size). On those molecules ωB97M-V (7%) and CCSD(T) (5%) met our marks. The highest step of one atom's removal didn't predict the measured activation energies of eight whole etches of Si and SiO₂, and missed our mark. Three of those, all by halogens or their atoms, had a stage for which no path to a stable product was found, and the other five were off by 0.8 eV on average (about 80%). RPBE has no dispersion term, so can put a state that dispersion binds, as it does a large adsorbed molecule, far too high. The methods' agreement is therefore also counted without it. A value “on a cluster” is a hybrid's on the slab, corrected to the named method on a cluster that is cut from it, and so isn't independent of that hybrid's."}], "members": [{"member": "0, (*Ge)(*Si)(*SiCl)SiCl, bond to *SiCl (a dimer bond)", "note": "Its own record lists a doubt.", "r²SCAN+rVV10": 1.68, "HSE06-D3(BJ)": 1.84, "rev-vdW-DF2": 1.59, "RPBE": 2.33, "ωB97M-V": 1.9}, {"member": "1, (*Ge)(*Si)SiCl₂, bond to *Ge (a back bond)", "note": "Its own record lists a doubt. Its layer is crowded, and the value includes that strain or its relief.", "r²SCAN+rVV10": 1.44, "CCSD(T) on a cluster": 1.77, "HSE06-D3(BJ)": 1.53, "rev-vdW-DF2": 1.38, "RPBE": 2.0, "ωB97M-V on a cluster": 1.72}, {"member": "2, (*Si)SiCl₃, bond to *Si (a back bond)", "note": "Only a later part of the step has a saddle. Earlier steps left its group in a pit, and the value includes the relief of any strain there. Its layer is crowded, and the value includes that strain or its relief."}], "agreement": {"margin": 0.03, "all methods but RPBE and CCSD(T) on a cluster and ωB97M-V on a cluster": {"on_each_member's_sign": {"agree": 2, "disagree": 0}, "on_each_pair's_order": {"agree": 1, "disagree": 0}}, "all methods": {"on_each_member's_sign": {"agree": 2, "disagree": 0}, "on_each_pair's_order": {"agree": 1, "disagree": 0}}, "HSE06-D3(BJ) against r²SCAN+rVV10": {"on_each_member's_sign": {"agree": 2, "disagree": 0}, "on_each_pair's_order": {"agree": 1, "disagree": 0}, "mean_difference": 0.125, "mean_absolute_difference_as_percent_of_the_mean_size": 8.0, "mean_absolute_difference_in_changes_between_members_as_percent_of_their_mean_size": 29.2}, "rev-vdW-DF2 against r²SCAN+rVV10": {"on_each_member's_sign": {"agree": 2, "disagree": 0}, "on_each_pair's_order": {"agree": 1, "disagree": 0}, "mean_difference": -0.075, "mean_absolute_difference_as_percent_of_the_mean_size": 4.8, "mean_absolute_difference_in_changes_between_members_as_percent_of_their_mean_size": 12.5}, "RPBE against r²SCAN+rVV10": {"on_each_member's_sign": {"agree": 2, "disagree": 0}, "on_each_pair's_order": {"agree": 1, "disagree": 0}, "mean_difference": 0.605, "mean_absolute_difference_as_percent_of_the_mean_size": 38.8, "mean_absolute_difference_in_changes_between_members_as_percent_of_their_mean_size": 37.5}}}, {"quantity": "the saddle's energy from the gas, in eV", "methods_and_checks": [{"for": ["0, (*Ge)(*Si)(*SiCl)SiCl, bond to *SiCl (a dimer bond)"], "about": "Plane-wave PAW DFT on slabs in the DFT code, with no zero-point terms. A learned potential proposed the structures, r²SCAN+rVV10 converged them, and any other method is a single point on those. Where 17 saddles from the same search were set against experiments, mostly for small molecules on silicon and metals, r²SCAN+rVV10's energy from the gas was off by 0.38 eV on average (70% of their mean size), and too low in 16. Against seven measured activation energies of eliminations from silanes, halodisilanes and germanes in the gas, r²SCAN+rVV10 with zero-point terms was off by 0.18 eV on average (8%), and missed our mark on the changes between like reactions (0.28 eV off, or about 100% of their mean size). On those molecules ωB97M-V (7%) and CCSD(T) (5%) met our marks. The highest step of one atom's removal didn't predict the measured activation energies of eight whole etches of Si and SiO₂, and missed our mark. Three of those, all by halogens or their atoms, had a stage for which no path to a stable product was found, and the other five were off by 0.8 eV on average (about 80%). RPBE has no dispersion term, so can put a state that dispersion binds, as it does a large adsorbed molecule, far too high. The methods' agreement is therefore also counted without it."}, {"for": ["1, (*Ge)(*Si)SiCl₂, bond to *Ge (a back bond)", "2, (*Si)SiCl₃, bond to *Si (a back bond)"], "about": "Plane-wave PAW DFT on slabs in the DFT code, with no zero-point terms. A learned potential proposed the structures, r²SCAN+rVV10 converged them, and any other method is a single point on those. Where 17 saddles from the same search were set against experiments, mostly for small molecules on silicon and metals, r²SCAN+rVV10's energy from the gas was off by 0.38 eV on average (70% of their mean size), and too low in 16. Against seven measured activation energies of eliminations from silanes, halodisilanes and germanes in the gas, r²SCAN+rVV10 with zero-point terms was off by 0.18 eV on average (8%), and missed our mark on the changes between like reactions (0.28 eV off, or about 100% of their mean size). On those molecules ωB97M-V (7%) and CCSD(T) (5%) met our marks. The highest step of one atom's removal didn't predict the measured activation energies of eight whole etches of Si and SiO₂, and missed our mark. Three of those, all by halogens or their atoms, had a stage for which no path to a stable product was found, and the other five were off by 0.8 eV on average (about 80%). RPBE has no dispersion term, so can put a state that dispersion binds, as it does a large adsorbed molecule, far too high. The methods' agreement is therefore also counted without it. A value “on a cluster” is a hybrid's on the slab, corrected to the named method on a cluster that is cut from it, and so isn't independent of that hybrid's."}], "members": [{"member": "0, (*Ge)(*Si)(*SiCl)SiCl, bond to *SiCl (a dimer bond)", "note": "Its own record lists a doubt.", "r²SCAN+rVV10": 1.53, "HSE06-D3(BJ)": 1.67, "rev-vdW-DF2": 1.45, "RPBE": 2.33, "ωB97M-V": 1.75}, {"member": "1, (*Ge)(*Si)SiCl₂, bond to *Ge (a back bond)", "note": "Its own record lists a doubt. Its layer is crowded, and the value includes that strain or its relief.", "r²SCAN+rVV10": 1.28, "CCSD(T) on a cluster": 1.61, "HSE06-D3(BJ)": 1.34, "rev-vdW-DF2": 1.23, "RPBE": 2.0, "ωB97M-V on a cluster": 1.55}, {"member": "2, (*Si)SiCl₃, bond to *Si (a back bond)", "note": "Only a later part of the step has a saddle. Earlier steps left its group in a pit, and the value includes the relief of any strain there. Its layer is crowded, and the value includes that strain or its relief."}], "agreement": {"margin": 0.03, "all methods but RPBE and CCSD(T) on a cluster and ωB97M-V on a cluster": {"on_each_member's_sign": {"agree": 2, "disagree": 0}, "on_each_pair's_order": {"agree": 1, "disagree": 0}}, "all methods": {"on_each_member's_sign": {"agree": 2, "disagree": 0}, "on_each_pair's_order": {"agree": 1, "disagree": 0}}, "HSE06-D3(BJ) against r²SCAN+rVV10": {"on_each_member's_sign": {"agree": 2, "disagree": 0}, "on_each_pair's_order": {"agree": 1, "disagree": 0}, "mean_difference": 0.1, "mean_absolute_difference_as_percent_of_the_mean_size": 7.1, "mean_absolute_difference_in_changes_between_members_as_percent_of_their_mean_size": 32.0}, "rev-vdW-DF2 against r²SCAN+rVV10": {"on_each_member's_sign": {"agree": 2, "disagree": 0}, "on_each_pair's_order": {"agree": 1, "disagree": 0}, "mean_difference": -0.065, "mean_absolute_difference_as_percent_of_the_mean_size": 4.6, "mean_absolute_difference_in_changes_between_members_as_percent_of_their_mean_size": 12.0}, "RPBE against r²SCAN+rVV10": {"on_each_member's_sign": {"agree": 2, "disagree": 0}, "on_each_pair's_order": {"agree": 1, "disagree": 0}, "mean_difference": 0.76, "mean_absolute_difference_as_percent_of_the_mean_size": 54.1, "mean_absolute_difference_in_changes_between_members_as_percent_of_their_mean_size": 32.0}}}, {"quantity": "the adsorption energy, in eV", "methods_and_checks": [{"for": ["0, (*Ge)(*Si)(*SiCl)SiCl, bond to *SiCl (a dimer bond)"], "about": "Plane-wave PAW DFT on slabs in the DFT code, with no zero-point terms. A learned potential proposed the structures, r²SCAN+rVV10 converged them, and any other method is a single point on those. Where 17 saddles from the same search were set against experiments, mostly for small molecules on silicon and metals, r²SCAN+rVV10's energy from the gas was off by 0.38 eV on average (70% of their mean size), and too low in 16. Against seven measured activation energies of eliminations from silanes, halodisilanes and germanes in the gas, r²SCAN+rVV10 with zero-point terms was off by 0.18 eV on average (8%), and missed our mark on the changes between like reactions (0.28 eV off, or about 100% of their mean size). On those molecules ωB97M-V (7%) and CCSD(T) (5%) met our marks. The highest step of one atom's removal didn't predict the measured activation energies of eight whole etches of Si and SiO₂, and missed our mark. Three of those, all by halogens or their atoms, had a stage for which no path to a stable product was found, and the other five were off by 0.8 eV on average (about 80%). RPBE has no dispersion term, so can put a state that dispersion binds, as it does a large adsorbed molecule, far too high. The methods' agreement is therefore also counted without it."}, {"for": ["1, (*Ge)(*Si)SiCl₂, bond to *Ge (a back bond)", "2, (*Si)SiCl₃, bond to *Si (a back bond)"], "about": "Plane-wave PAW DFT on slabs in the DFT code, with no zero-point terms. A learned potential proposed the structures, r²SCAN+rVV10 converged them, and any other method is a single point on those. Where 17 saddles from the same search were set against experiments, mostly for small molecules on silicon and metals, r²SCAN+rVV10's energy from the gas was off by 0.38 eV on average (70% of their mean size), and too low in 16. Against seven measured activation energies of eliminations from silanes, halodisilanes and germanes in the gas, r²SCAN+rVV10 with zero-point terms was off by 0.18 eV on average (8%), and missed our mark on the changes between like reactions (0.28 eV off, or about 100% of their mean size). On those molecules ωB97M-V (7%) and CCSD(T) (5%) met our marks. The highest step of one atom's removal didn't predict the measured activation energies of eight whole etches of Si and SiO₂, and missed our mark. Three of those, all by halogens or their atoms, had a stage for which no path to a stable product was found, and the other five were off by 0.8 eV on average (about 80%). RPBE has no dispersion term, so can put a state that dispersion binds, as it does a large adsorbed molecule, far too high. The methods' agreement is therefore also counted without it. A value “on a cluster” is a hybrid's on the slab, corrected to the named method on a cluster that is cut from it, and so isn't independent of that hybrid's."}], "members": [{"member": "0, (*Ge)(*Si)(*SiCl)SiCl, bond to *SiCl (a dimer bond)", "note": "Its own record lists a doubt.", "r²SCAN+rVV10": -0.15, "HSE06-D3(BJ)": -0.17, "rev-vdW-DF2": -0.14, "RPBE": 0.05, "ωB97M-V": -0.15}, {"member": "1, (*Ge)(*Si)SiCl₂, bond to *Ge (a back bond)", "note": "Its own record lists a doubt. Its layer is crowded, and the value includes that strain or its relief.", "r²SCAN+rVV10": -0.16, "CCSD(T) on a cluster": -0.17, "HSE06-D3(BJ)": -0.18, "rev-vdW-DF2": -0.15, "RPBE": 0.04, "ωB97M-V on a cluster": -0.17}, {"member": "2, (*Si)SiCl₃, bond to *Si (a back bond)", "note": "Its own record lists a doubt. Its path starts with one bond already parted, for which no saddle was located. Earlier steps left its group in a pit, and the value includes the relief of any strain there. Its layer is crowded, and the value includes that strain or its relief.", "r²SCAN+rVV10": -0.22, "HSE06-D3(BJ)": -0.23, "rev-vdW-DF2": -0.21, "RPBE": 0.04, "ωB97M-V on a cluster": -0.2}], "agreement": {"margin": 0.03, "all methods but RPBE and CCSD(T) on a cluster and ωB97M-V on a cluster": {"on_each_member's_sign": {"agree": 3, "disagree": 0}, "on_each_pair's_order": {"agree": 2, "disagree": 0, "too_close_to_tell": 1}}, "all methods": {"on_each_member's_sign": {"agree": 0, "disagree": 3}, "on_each_pair's_order": {"agree": 0, "disagree": 0, "too_close_to_tell": 3}}, "HSE06-D3(BJ) against r²SCAN+rVV10": {"on_each_member's_sign": {"agree": 3, "disagree": 0}, "on_each_pair's_order": {"agree": 2, "disagree": 0, "too_close_to_tell": 1}, "mean_difference": -0.0167, "mean_absolute_difference_as_percent_of_the_mean_size": 9.4, "mean_absolute_difference_in_changes_between_members_as_percent_of_their_mean_size": 14.3}, "rev-vdW-DF2 against r²SCAN+rVV10": {"on_each_member's_sign": {"agree": 3, "disagree": 0}, "on_each_pair's_order": {"agree": 2, "disagree": 0, "too_close_to_tell": 1}, "mean_difference": 0.01, "mean_absolute_difference_as_percent_of_the_mean_size": 5.7, "mean_absolute_difference_in_changes_between_members_as_percent_of_their_mean_size": 0.0}, "RPBE against r²SCAN+rVV10": {"on_each_member's_sign": {"agree": 0, "disagree": 3}, "on_each_pair's_order": {"agree": 0, "disagree": 0, "too_close_to_tell": 3}, "mean_difference": 0.22, "mean_absolute_difference_as_percent_of_the_mean_size": 124.5, "mean_absolute_difference_in_changes_between_members_as_percent_of_their_mean_size": 85.7}, "ωB97M-V on a cluster against r²SCAN+rVV10": {"on_each_member's_sign": {"agree": 2, "disagree": 0}, "on_each_pair's_order": {"agree": 0, "disagree": 0, "too_close_to_tell": 1}, "mean_difference": 0.005, "mean_absolute_difference_as_percent_of_the_mean_size": 7.9, "mean_absolute_difference_in_changes_between_members_as_percent_of_their_mean_size": 50.0}}}, {"quantity": "the reaction energy, in eV", "methods_and_checks": [{"for": ["0, (*Ge)(*Si)(*SiCl)SiCl, bond to *SiCl (a dimer bond)"], "about": "Plane-wave PAW DFT on slabs in the DFT code, with no zero-point terms. A learned potential proposed the structures, r²SCAN+rVV10 converged them, and any other method is a single point on those. Where 17 saddles from the same search were set against experiments, mostly for small molecules on silicon and metals, r²SCAN+rVV10's energy from the gas was off by 0.38 eV on average (70% of their mean size), and too low in 16. Against seven measured activation energies of eliminations from silanes, halodisilanes and germanes in the gas, r²SCAN+rVV10 with zero-point terms was off by 0.18 eV on average (8%), and missed our mark on the changes between like reactions (0.28 eV off, or about 100% of their mean size). On those molecules ωB97M-V (7%) and CCSD(T) (5%) met our marks. The highest step of one atom's removal didn't predict the measured activation energies of eight whole etches of Si and SiO₂, and missed our mark. Three of those, all by halogens or their atoms, had a stage for which no path to a stable product was found, and the other five were off by 0.8 eV on average (about 80%). RPBE has no dispersion term, so can put a state that dispersion binds, as it does a large adsorbed molecule, far too high. The methods' agreement is therefore also counted without it."}, {"for": ["1, (*Ge)(*Si)SiCl₂, bond to *Ge (a back bond)", "2, (*Si)SiCl₃, bond to *Si (a back bond)"], "about": "Plane-wave PAW DFT on slabs in the DFT code, with no zero-point terms. A learned potential proposed the structures, r²SCAN+rVV10 converged them, and any other method is a single point on those. Where 17 saddles from the same search were set against experiments, mostly for small molecules on silicon and metals, r²SCAN+rVV10's energy from the gas was off by 0.38 eV on average (70% of their mean size), and too low in 16. Against seven measured activation energies of eliminations from silanes, halodisilanes and germanes in the gas, r²SCAN+rVV10 with zero-point terms was off by 0.18 eV on average (8%), and missed our mark on the changes between like reactions (0.28 eV off, or about 100% of their mean size). On those molecules ωB97M-V (7%) and CCSD(T) (5%) met our marks. The highest step of one atom's removal didn't predict the measured activation energies of eight whole etches of Si and SiO₂, and missed our mark. Three of those, all by halogens or their atoms, had a stage for which no path to a stable product was found, and the other five were off by 0.8 eV on average (about 80%). RPBE has no dispersion term, so can put a state that dispersion binds, as it does a large adsorbed molecule, far too high. The methods' agreement is therefore also counted without it. A value “on a cluster” is a hybrid's on the slab, corrected to the named method on a cluster that is cut from it, and so isn't independent of that hybrid's."}], "members": [{"member": "0, (*Ge)(*Si)(*SiCl)SiCl, bond to *SiCl (a dimer bond)", "note": "Its own record lists a doubt. It's to the lowest product found. The path's own is -0.12 eV in r²SCAN+rVV10. ", "r²SCAN+rVV10": -0.36, "HSE06-D3(BJ)": -0.34, "rev-vdW-DF2": -0.26, "RPBE": 0.68, "ωB97M-V": -0.52}, {"member": "1, (*Ge)(*Si)SiCl₂, bond to *Ge (a back bond)", "note": "Its own record lists a doubt. Its layer is crowded, and the value includes that strain or its relief.", "r²SCAN+rVV10": -0.95, "CCSD(T) on a cluster": -0.93, "HSE06-D3(BJ)": -0.86, "rev-vdW-DF2": -0.72, "RPBE": -0.04, "ωB97M-V on a cluster": -0.99}, {"member": "2, (*Si)SiCl₃, bond to *Si (a back bond)", "note": "Its own record lists a doubt. Earlier steps left its group in a pit, and the value includes the relief of any strain there. Its layer is crowded, and the value includes that strain or its relief.", "r²SCAN+rVV10": -2.95, "HSE06-D3(BJ)": -2.64, "rev-vdW-DF2": -2.7, "RPBE": -4.3, "ωB97M-V on a cluster": -2.8}], "agreement": {"margin": 0.03, "all methods but RPBE and CCSD(T) on a cluster and ωB97M-V on a cluster": {"on_each_member's_sign": {"agree": 3, "disagree": 0}, "on_each_pair's_order": {"agree": 3, "disagree": 0}}, "all methods": {"on_each_member's_sign": {"agree": 2, "disagree": 1}, "on_each_pair's_order": {"agree": 3, "disagree": 0}}, "HSE06-D3(BJ) against r²SCAN+rVV10": {"on_each_member's_sign": {"agree": 3, "disagree": 0}, "on_each_pair's_order": {"agree": 3, "disagree": 0}, "mean_difference": 0.14, "mean_absolute_difference_as_percent_of_the_mean_size": 9.9, "mean_absolute_difference_in_changes_between_members_as_percent_of_their_mean_size": 11.2}, "rev-vdW-DF2 against r²SCAN+rVV10": {"on_each_member's_sign": {"agree": 3, "disagree": 0}, "on_each_pair's_order": {"agree": 3, "disagree": 0}, "mean_difference": 0.193, "mean_absolute_difference_as_percent_of_the_mean_size": 13.6, "mean_absolute_difference_in_changes_between_members_as_percent_of_their_mean_size": 5.8}, "RPBE against r²SCAN+rVV10": {"on_each_member's_sign": {"agree": 2, "disagree": 1}, "on_each_pair's_order": {"agree": 3, "disagree": 0}, "mean_difference": 0.2, "mean_absolute_difference_as_percent_of_the_mean_size": 77.5, "mean_absolute_difference_in_changes_between_members_as_percent_of_their_mean_size": 92.3}, "ωB97M-V on a cluster against r²SCAN+rVV10": {"on_each_member's_sign": {"agree": 2, "disagree": 0}, "on_each_pair's_order": {"agree": 1, "disagree": 0}, "mean_difference": 0.055, "mean_absolute_difference_as_percent_of_the_mean_size": 4.9, "mean_absolute_difference_in_changes_between_members_as_percent_of_their_mean_size": 9.5}}}]}